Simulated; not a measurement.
{"series": "recombinative desorption, as the site changes (reaction: H* + H* → H₂(g); crystal: Si₀.₅Ge₀.₅; face: (001)-2×1; cover of the other sites: H)", "what_changes": "the site", "about": "These values are gathered from the members' own records, and the series may have further members that aren't given here. A pair of members is compared in the methods that have both. The methods disagree on it if two put it in opposite orders, each by more than any stated margin, and it's otherwise too close to tell if one is within that margin. Signs are counted likewise. A percentage is null where the mean size is within the margin. Agreement between methods doesn't show that they're right.", "quantities": [{"quantity": "the barrier from the lowest earlier minimum on the surface to the saddle, in eV", "methods_and_checks": [{"for": ["at neighbouring atoms of two dimers in one row (Si–H and Si–H)"], "about": "Plane-wave PAW DFT on slabs in the DFT code, with no zero-point terms. A learned potential proposed the structures, r²SCAN+rVV10 converged them, and any other method is a single point on those. This sort of step missed our check against measurements. Against 6 measured barriers to the desorption of H₂ from Si, Ge and diamond, and of HCl and HBr from Ge, with zero-point terms added and the lowest of our mechanisms for each, r²SCAN+rVV10 was off by 0.33 eV on average (15% of their mean size), and too high in 4. On the same structures the error was 0.34 eV (15%) in HSE06-D3(BJ), 0.43 eV (19%) in rev-vdW-DF2, 0.49 eV (21%) in RPBE. Of 8 differences over 0.3 eV between those cases, r²SCAN+rVV10 had the right sign in 8, and was off by 0.63 eV (39%) on average. Most of the references rest on desorption peaks with an assumed prefactor, and are uncertain by about 15%. The largest misses, on diamond, are each for one mechanism. RPBE has no dispersion term, so can put a state that dispersion binds, as it does a large adsorbed molecule, far too high. The methods' agreement is therefore also counted without it."}, {"for": ["at the two atoms of one dimer (Si–H and Si–H)"], "about": "Plane-wave PAW DFT on slabs in the DFT code, with no zero-point terms. A learned potential proposed the structures, r²SCAN+rVV10 converged them, and any other method is a single point on those. This sort of step missed our check against measurements. Against 6 measured barriers to the desorption of H₂ from Si, Ge and diamond, and of HCl and HBr from Ge, with zero-point terms added and the lowest of our mechanisms for each, r²SCAN+rVV10 was off by 0.33 eV on average (15% of their mean size), and too high in 4. On the same structures the error was 0.34 eV (15%) in HSE06-D3(BJ), 0.43 eV (19%) in rev-vdW-DF2, 0.49 eV (21%) in RPBE. Of 8 differences over 0.3 eV between those cases, r²SCAN+rVV10 had the right sign in 8, and was off by 0.63 eV (39%) on average. Most of the references rest on desorption peaks with an assumed prefactor, and are uncertain by about 15%. The largest misses, on diamond, are each for one mechanism. RPBE has no dispersion term, so can put a state that dispersion binds, as it does a large adsorbed molecule, far too high. The methods' agreement is therefore also counted without it. A value “on a cluster” is a hybrid's on the slab, corrected to the named method on a cluster that is cut from it, and so isn't independent of that hybrid's."}], "members": [{"member": "at neighbouring atoms of two dimers in one row (Si–H and Si–H)", "r²SCAN+rVV10": 2.36, "HSE06-D3(BJ)": 2.34, "rev-vdW-DF2": 2.1, "RPBE": 2.15, "ωB97M-V": 2.86}, {"member": "at the two atoms of one dimer (Si–H and Si–H)", "r²SCAN+rVV10": 2.66, "CCSD(T) on a cluster": 2.91, "HSE06-D3(BJ)": 2.62, "rev-vdW-DF2": 2.47, "RPBE": 2.49, "ωB97M-V": 2.91}], "agreement": {"margin": 0.03, "all methods but RPBE and CCSD(T) on a cluster": {"on_each_member's_sign": {"agree": 2, "disagree": 0}, "on_each_pair's_order": {"agree": 1, "disagree": 0}}, "all methods": {"on_each_member's_sign": {"agree": 2, "disagree": 0}, "on_each_pair's_order": {"agree": 1, "disagree": 0}}, "HSE06-D3(BJ) against r²SCAN+rVV10": {"on_each_member's_sign": {"agree": 2, "disagree": 0}, "on_each_pair's_order": {"agree": 1, "disagree": 0}, "mean_difference": -0.03, "mean_absolute_difference_as_percent_of_the_mean_size": 1.2, "mean_absolute_difference_in_changes_between_members_as_percent_of_their_mean_size": 6.7}, "rev-vdW-DF2 against r²SCAN+rVV10": {"on_each_member's_sign": {"agree": 2, "disagree": 0}, "on_each_pair's_order": {"agree": 1, "disagree": 0}, "mean_difference": -0.225, "mean_absolute_difference_as_percent_of_the_mean_size": 9.0, "mean_absolute_difference_in_changes_between_members_as_percent_of_their_mean_size": 23.3}, "ωB97M-V against r²SCAN+rVV10": {"on_each_member's_sign": {"agree": 2, "disagree": 0}, "on_each_pair's_order": {"agree": 1, "disagree": 0}, "mean_difference": 0.375, "mean_absolute_difference_as_percent_of_the_mean_size": 14.9, "mean_absolute_difference_in_changes_between_members_as_percent_of_their_mean_size": 83.3}, "RPBE against r²SCAN+rVV10": {"on_each_member's_sign": {"agree": 2, "disagree": 0}, "on_each_pair's_order": {"agree": 1, "disagree": 0}, "mean_difference": -0.19, "mean_absolute_difference_as_percent_of_the_mean_size": 7.6, "mean_absolute_difference_in_changes_between_members_as_percent_of_their_mean_size": 13.3}}}, {"quantity": "the largest rise on the whole way from the reactants to the products, any desorption included, in eV", "methods_and_checks": [{"for": ["at neighbouring atoms of two dimers in one row (Si–H and Si–H)"], "about": "Plane-wave PAW DFT on slabs in the DFT code, with no zero-point terms. A learned potential proposed the structures, r²SCAN+rVV10 converged them, and any other method is a single point on those. This sort of step missed our check against measurements. Against 6 measured barriers to the desorption of H₂ from Si, Ge and diamond, and of HCl and HBr from Ge, with zero-point terms added and the lowest of our mechanisms for each, r²SCAN+rVV10 was off by 0.33 eV on average (15% of their mean size), and too high in 4. On the same structures the error was 0.34 eV (15%) in HSE06-D3(BJ), 0.43 eV (19%) in rev-vdW-DF2, 0.49 eV (21%) in RPBE. Of 8 differences over 0.3 eV between those cases, r²SCAN+rVV10 had the right sign in 8, and was off by 0.63 eV (39%) on average. Most of the references rest on desorption peaks with an assumed prefactor, and are uncertain by about 15%. The largest misses, on diamond, are each for one mechanism. RPBE has no dispersion term, so can put a state that dispersion binds, as it does a large adsorbed molecule, far too high. The methods' agreement is therefore also counted without it."}, {"for": ["at the two atoms of one dimer (Si–H and Si–H)"], "about": "Plane-wave PAW DFT on slabs in the DFT code, with no zero-point terms. A learned potential proposed the structures, r²SCAN+rVV10 converged them, and any other method is a single point on those. This sort of step missed our check against measurements. Against 6 measured barriers to the desorption of H₂ from Si, Ge and diamond, and of HCl and HBr from Ge, with zero-point terms added and the lowest of our mechanisms for each, r²SCAN+rVV10 was off by 0.33 eV on average (15% of their mean size), and too high in 4. On the same structures the error was 0.34 eV (15%) in HSE06-D3(BJ), 0.43 eV (19%) in rev-vdW-DF2, 0.49 eV (21%) in RPBE. Of 8 differences over 0.3 eV between those cases, r²SCAN+rVV10 had the right sign in 8, and was off by 0.63 eV (39%) on average. Most of the references rest on desorption peaks with an assumed prefactor, and are uncertain by about 15%. The largest misses, on diamond, are each for one mechanism. RPBE has no dispersion term, so can put a state that dispersion binds, as it does a large adsorbed molecule, far too high. The methods' agreement is therefore also counted without it. A value “on a cluster” is a hybrid's on the slab, corrected to the named method on a cluster that is cut from it, and so isn't independent of that hybrid's."}], "members": [{"member": "at neighbouring atoms of two dimers in one row (Si–H and Si–H)", "r²SCAN+rVV10": 2.36, "HSE06-D3(BJ)": 2.36, "rev-vdW-DF2": 2.26, "RPBE": 2.15, "ωB97M-V": 2.86}, {"member": "at the two atoms of one dimer (Si–H and Si–H)", "r²SCAN+rVV10": 2.66, "CCSD(T) on a cluster": 2.91, "HSE06-D3(BJ)": 2.62, "rev-vdW-DF2": 2.47, "RPBE": 2.49, "ωB97M-V": 2.91}], "agreement": {"margin": 0.03, "all methods but RPBE and CCSD(T) on a cluster": {"on_each_member's_sign": {"agree": 2, "disagree": 0}, "on_each_pair's_order": {"agree": 1, "disagree": 0}}, "all methods": {"on_each_member's_sign": {"agree": 2, "disagree": 0}, "on_each_pair's_order": {"agree": 1, "disagree": 0}}, "HSE06-D3(BJ) against r²SCAN+rVV10": {"on_each_member's_sign": {"agree": 2, "disagree": 0}, "on_each_pair's_order": {"agree": 1, "disagree": 0}, "mean_difference": -0.02, "mean_absolute_difference_as_percent_of_the_mean_size": 0.8, "mean_absolute_difference_in_changes_between_members_as_percent_of_their_mean_size": 13.3}, "rev-vdW-DF2 against r²SCAN+rVV10": {"on_each_member's_sign": {"agree": 2, "disagree": 0}, "on_each_pair's_order": {"agree": 1, "disagree": 0}, "mean_difference": -0.145, "mean_absolute_difference_as_percent_of_the_mean_size": 5.8, "mean_absolute_difference_in_changes_between_members_as_percent_of_their_mean_size": 30.0}, "ωB97M-V against r²SCAN+rVV10": {"on_each_member's_sign": {"agree": 2, "disagree": 0}, "on_each_pair's_order": {"agree": 1, "disagree": 0}, "mean_difference": 0.375, "mean_absolute_difference_as_percent_of_the_mean_size": 14.9, "mean_absolute_difference_in_changes_between_members_as_percent_of_their_mean_size": 83.3}, "RPBE against r²SCAN+rVV10": {"on_each_member's_sign": {"agree": 2, "disagree": 0}, "on_each_pair's_order": {"agree": 1, "disagree": 0}, "mean_difference": -0.19, "mean_absolute_difference_as_percent_of_the_mean_size": 7.6, "mean_absolute_difference_in_changes_between_members_as_percent_of_their_mean_size": 13.3}}}, {"quantity": "the reaction energy, in eV", "methods_and_checks": [{"for": ["at neighbouring atoms of two dimers in one row (Si–H and Si–H)"], "about": "Plane-wave PAW DFT on slabs in the DFT code, with no zero-point terms. A learned potential proposed the structures, r²SCAN+rVV10 converged them, and any other method is a single point on those. This sort of step missed our check against measurements. Against 6 measured barriers to the desorption of H₂ from Si, Ge and diamond, and of HCl and HBr from Ge, with zero-point terms added and the lowest of our mechanisms for each, r²SCAN+rVV10 was off by 0.33 eV on average (15% of their mean size), and too high in 4. On the same structures the error was 0.34 eV (15%) in HSE06-D3(BJ), 0.43 eV (19%) in rev-vdW-DF2, 0.49 eV (21%) in RPBE. Of 8 differences over 0.3 eV between those cases, r²SCAN+rVV10 had the right sign in 8, and was off by 0.63 eV (39%) on average. Most of the references rest on desorption peaks with an assumed prefactor, and are uncertain by about 15%. The largest misses, on diamond, are each for one mechanism. RPBE has no dispersion term, so can put a state that dispersion binds, as it does a large adsorbed molecule, far too high. The methods' agreement is therefore also counted without it."}, {"for": ["at the two atoms of one dimer (Si–H and Si–H)"], "about": "Plane-wave PAW DFT on slabs in the DFT code, with no zero-point terms. A learned potential proposed the structures, r²SCAN+rVV10 converged them, and any other method is a single point on those. This sort of step missed our check against measurements. Against 6 measured barriers to the desorption of H₂ from Si, Ge and diamond, and of HCl and HBr from Ge, with zero-point terms added and the lowest of our mechanisms for each, r²SCAN+rVV10 was off by 0.33 eV on average (15% of their mean size), and too high in 4. On the same structures the error was 0.34 eV (15%) in HSE06-D3(BJ), 0.43 eV (19%) in rev-vdW-DF2, 0.49 eV (21%) in RPBE. Of 8 differences over 0.3 eV between those cases, r²SCAN+rVV10 had the right sign in 8, and was off by 0.63 eV (39%) on average. Most of the references rest on desorption peaks with an assumed prefactor, and are uncertain by about 15%. The largest misses, on diamond, are each for one mechanism. RPBE has no dispersion term, so can put a state that dispersion binds, as it does a large adsorbed molecule, far too high. The methods' agreement is therefore also counted without it. A value “on a cluster” is a hybrid's on the slab, corrected to the named method on a cluster that is cut from it, and so isn't independent of that hybrid's."}], "members": [{"member": "at neighbouring atoms of two dimers in one row (Si–H and Si–H)", "r²SCAN+rVV10": 2.34, "HSE06-D3(BJ)": 2.36, "rev-vdW-DF2": 2.26, "RPBE": 2.11, "ωB97M-V": 2.75}, {"member": "at the two atoms of one dimer (Si–H and Si–H)", "r²SCAN+rVV10": 2.16, "CCSD(T) on a cluster": 2.22, "HSE06-D3(BJ)": 2.13, "rev-vdW-DF2": 1.86, "RPBE": 1.75, "ωB97M-V": 2.35}], "agreement": {"margin": 0.03, "all methods but RPBE and CCSD(T) on a cluster": {"on_each_member's_sign": {"agree": 2, "disagree": 0}, "on_each_pair's_order": {"agree": 1, "disagree": 0}}, "all methods": {"on_each_member's_sign": {"agree": 2, "disagree": 0}, "on_each_pair's_order": {"agree": 1, "disagree": 0}}, "HSE06-D3(BJ) against r²SCAN+rVV10": {"on_each_member's_sign": {"agree": 2, "disagree": 0}, "on_each_pair's_order": {"agree": 1, "disagree": 0}, "mean_difference": -0.005, "mean_absolute_difference_as_percent_of_the_mean_size": 1.1, "mean_absolute_difference_in_changes_between_members_as_percent_of_their_mean_size": 27.8}, "rev-vdW-DF2 against r²SCAN+rVV10": {"on_each_member's_sign": {"agree": 2, "disagree": 0}, "on_each_pair's_order": {"agree": 1, "disagree": 0}, "mean_difference": -0.19, "mean_absolute_difference_as_percent_of_the_mean_size": 8.4, "mean_absolute_difference_in_changes_between_members_as_percent_of_their_mean_size": 122.2}, "ωB97M-V against r²SCAN+rVV10": {"on_each_member's_sign": {"agree": 2, "disagree": 0}, "on_each_pair's_order": {"agree": 1, "disagree": 0}, "mean_difference": 0.3, "mean_absolute_difference_as_percent_of_the_mean_size": 13.3, "mean_absolute_difference_in_changes_between_members_as_percent_of_their_mean_size": 122.2}, "RPBE against r²SCAN+rVV10": {"on_each_member's_sign": {"agree": 2, "disagree": 0}, "on_each_pair's_order": {"agree": 1, "disagree": 0}, "mean_difference": -0.32, "mean_absolute_difference_as_percent_of_the_mean_size": 14.2, "mean_absolute_difference_in_changes_between_members_as_percent_of_their_mean_size": 100.0}}}]}